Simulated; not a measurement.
{"formula": "Y2CoGaC", "space_group": "P4/mmm", "property": "Bader charges", "method": {"name": "r²SCAN, with Bader's analysis of the density", "program": "our DFT code", "known_error": "In our tests on over 100 crystals, our DFT code's and VASP's mean charges of an element differed by 0.01 e in the median, and by about 0.3 e at most, in perchlorates, where our DFT code's match a calculation with all the electrons."}, "notes": ["A Bader charge is not an oxidation state: in a salt it's usually smaller, and in an alloy it also counts how the atoms share the space.", "Our own script averages the atoms' charges, and gives any maximum of the density on a bond between two like atoms of a non-metal or metalloid to those atoms.", "Electrons between the atoms, as in an electride, count as an atom's unless the density has a maximum there.", "The remaining notes are on the crystal's structure and ground state.", "r²SCAN puts the magnetic metals Cr, Fe and Co too low in energy beside many of their compounds, so one that has been made can seem unstable, most of all where that element is among its competing phases.", "r²SCAN can give a metal moments that are too large, or that the real one lacks, and can choose the wrong order."], "values": {"mean_charges_e": {"Y": 1.66, "Co": -0.11, "Ga": -1.49, "C": -1.71}, "mean_basin_volumes_Å3": {"Y": 15.7, "Co": 16.9, "Ga": 29.4, "C": 14.0}}, "structure": {"cell": {"a": 5.011, "c": 3.652}, "sites": [["Y", "2e", 0, 0.5, 0.5], ["Co", "1a", 0, 0, 0], ["Ga", "1c", 0.5, 0.5, 0], ["C", "1b", 0, 0, 0.5]], "relaxed_in": "r²SCAN", "starting_structure": "a calculated one from the Alexandria database"}, "ground_state": {"method": "r²SCAN", "program": "our DFT code", "energy_above_hull_meV_per_atom": 60, "magnetic_order": "antiferromagnetic"}, "run_times": {"this_property": ["Our DFT code, r²SCAN single point with Bader charges (10 atoms, 512 k-points, spin-polarised): 18 s on 16 vCPUs (AMD EPYC)."]}}